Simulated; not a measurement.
{"formula": "RbOsCl2F6", "space_group": "Pmmn", "property": "Mössbauer parameters", "of": {"nucleus": "189Os"}, "method": {"name": "r²SCAN+rVV10", "program": "dft", "known_error": "These runs use the DFT code's usual PAW data, as the ground state did."}, "notes": ["The parameters are for atoms at rest. Velocities are for the γ ray of 36.2 keV. The coupling is eQVzz, for the ground level's tabulated quadrupole moment Q of +860 mb (Stone, IAEA, INDC(NDS)-0833, 2021).", "The hyperfine field rests on the calculated magnetic order, leaves out its orbital and dipolar parts, which can be as large, and isn't given as a value. It has hardly been tested at this nucleus, and may be several times off.", "The isomer shift is against a source of ¹⁸⁹Ir, from the density at the nucleus by a straight line that is fitted to the measured shifts of 5 sites. So few sites, none of them in an alloy, make the known error itself unsure, and three of them are complex ions, which we calculated in salts of our own choice. We haven't compared this nucleus's calculated couplings with measured ones.", "Spin–orbit coupling is left out, which can move the gradients at and beside Os. In our tests it moved some heavy elements' by next to nothing, and Bi's in Bi₂Se₃ by over half.", "The gradients are those of the magnetic state, whose order, uneven filling of the orbitals or slight distortion can give a site a gradient or an asymmetry that the structure's symmetry forbids.", "The gradient at Os depends on how its open d shell is filled, which spin–orbit coupling, left out here, can change. In our tests on four salts of Fe with nearly degenerate d orbitals, the splittings were mostly 1.6 to 3 times too large.", "Where the asymmetry is near 1, the signs and Vzz's axis say little.", "The remaining notes are on the crystal's structure and ground state.", "Without a U, the gap in r²SCAN+rVV10 of a compound with moments on an open d shell can be several times too narrow.", "With spin–orbit coupling a gap in r²SCAN+rVV10 is usually too narrow, so it needn't be nearer the real one than the gap without.", "The magnetic orders were compared without spin–orbit coupling, which is strong on Os, and can change which is lowest.", "r²SCAN+rVV10 can choose the wrong magnetic order, or give one to a crystal that really has none."], "caution": "The crystal's structure or ground state is in some doubt; see the notes after the results.", "values": {"sites": {"Os": {"isomer_shift_mm_per_s": 0.21, "quadrupole_coupling_mm_per_s": -1.08, "Vzz_1e21_V_per_m2": -1.52, "asymmetry": 0.94, "Vzz_axis": "along b (towards a neighbouring F)", "contact_hyperfine_field_T": null}}}, "structure": {"origin_choice": 2, "cell": {"a": 6.268, "b": 7.409, "c": 8.414}, "sites": [["Rb", "2a", 0.25, 0.25, 0.0869], ["Os", "2b", 0.25, 0.75, 0.3239], ["Cl", "4e", 0.25, 0.615, 0.7924], ["F", "4e", 0.25, 0.4956, 0.3199], ["F", "4f", 0.5348, 0.25, 0.5238], ["F", "4f", 0.5362, 0.25, 0.8398]], "relaxed_in": "r²SCAN+rVV10", "starting_structure": "a calculated one from the Alexandria database"}, "ground_state": {"method": "r²SCAN+rVV10", "program": "dft", "energy_above_hull_meV_per_atom": 84, "magnetic_order": "antiferromagnetic"}, "notes_on_the_results": {"notes": ["At Os the calculation gives a contact hyperfine field of size 134.7 T.", "By Löwdin's projections in the DFT code, Os's d orbitals hold 5.35 electrons, and dxy + dx²−y² − (dxz + dyz)/2 − dz² is 0.00, with z along the axis of Vzz. These counts move charge from anions to cations, so they compare only between sites with like neighbours, and to about 0.03 electron. A positive imbalance makes Vzz more positive, but uneven p orbitals, which aren't counted, often outweigh it.", "The remaining notes are on the crystal's structure and ground state.", "The crystal's relaxation moved far from the starting structure."]}, "run_times": {"this_property": ["r²SCAN+rVV10 single point with electric field gradients (20 atoms, 120 k-points, spin-polarised): 5.1 min on 4 vCPUs (Intel Xeon).", "r²SCAN+rVV10 single point (20 atoms, 120 k-points, spin-polarised): 73 s on 16 vCPUs (Intel Xeon).", "Together these used 40 vCPU-minutes."]}}